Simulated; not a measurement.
{"formula": "Ba4Nb2TcO12", "space_group": "R3m", "property": "refractive index and optical absorption", "method": {"name": "r²SCAN by independent particles, moved to HSE06's gap, without excitons, local fields, phonons or spin–orbit coupling", "program": "dft", "known_error": "We have no test on magnets, and in our tests on 54 other crystals with direct gaps over 1.2 eV, it missed the refractive index measured below the gap by 3% on average."}, "notes": ["The onsets share the error of HSE06's gap. In our one test on a magnet of a 4d or 5d metal HSE06's gap was about 2 eV wider than the measured one, and in 44 magnetic insulators of 3d metals it missed by 0.7 eV on average.", "Coordinates of k are in the reciprocal axes of the conventional cell.", "The remaining notes are on the crystal's structure and ground state.", "r²SCAN can choose the wrong magnetic order, or give one to a crystal that really has none."], "caution": "Some of these results are doubtful; see the notes after them.", "structure": {"cell": {"a": 5.786, "c": 27.95}, "sites": [["Ba", "3a", 0, 0, 0], ["Ba", "3a", 0, 0, 0.1548], ["Ba", "3a", 0, 0, 0.4217], ["Ba", "3a", 0, 0, 0.5803], ["Nb", "3a", 0, 0, 0.2893], ["Nb", "3a", 0, 0, 0.7134], ["Tc", "3a", 0, 0, 0.8683], ["O", "9b", 0.1632, 0.8368, 0.3284], ["O", "9b", 0.1638, 0.8362, 0.7438], ["O", "9b", 0.1672, 0.8328, 0.9137], ["O", "9b", 0.1761, 0.8239, 0.5039]], "relaxed_in": "r²SCAN", "starting_structure": "a calculated one from the Open Quantum Materials Database"}, "values": {"refractive_index_at_long_wavelengths": 2.31, "electronic_permittivity": 5.32, "refractive_index_at_589_nm": 2.08, "refractive_index_at_589_nm_by_polarisation": {"across c": 2.01, "along c": 2.22}, "birefringence_at_long_wavelengths": 0.234, "birefringence_at_589_nm": 0.213, "abbe_number": null, "onset_of_direct_absorption_at_1_per_μm_eV": 1.62, "onset_above_band_gap_eV": 0.07, "onset_of_direct_absorption_at_10_per_μm_eV": 1.62, "direct_absorption_at_589_nm_per_μm": 0, "efficiency_of_an_ideal_solar_cell_0.5_μm_thick_by_direct_absorption_percent": 12.6}, "ground_state": {"method": "r²SCAN", "program": "dft", "energy_above_hull_meV_per_atom": 7, "magnetic_order": "ferromagnetic", "kind_of_order_is_decided_in_this_method": false}, "notes_on_the_results": {"notes": ["Every transition is moved up by 1.27 eV, which makes the least direct gap 1.62 eV, as in HSE06. The band gap in HSE06 is 1.54 eV, and without phonons nothing is absorbed between the two.", "The transition across r²SCAN's least direct gap, at a point near k = (0.2, 0.2, 1.5), is weak: its Kane energy 2|p|²/m is 0.05 eV, as a mean over polarisations (0.07 across c and 0.00 along c). No transition at that point up to 3.0 eV higher has a mean Kane energy of 1 eV. But absorption is strong just above that gap, so the transition across the least direct gap doesn't describe the edge.", "The polarisations' onsets lie close together: their spread, from where one reaches 1 per μm to where all do, is 0.01 eV.", "Up to 9 eV, the mean ε₂, smoothed by 0.1 eV, has peaks of 3.1 at 4.7 eV, 6.1 at 7.0 eV and 4.5 at 7.7 eV.", "The mean index rises by 0.3883 from 656 to 486 nm, for an Abbe number of 2.8, which doesn't count, since the crystal absorbs at or near those wavelengths.", "Sunlight (AM1.5G) offers 27.5 mA/cm² above the band gap of 1.54 eV, of which a film 500 nm thick on a mirror, with no reflection at its front, absorbs 11.2 by direct transitions. With only the radiative loss of a perfect absorber with that gap, a film's efficiency would be 12.6%. That is as uncertain as the absorption near the edge.", "The shift exceeds the gap that it corrects, so the strength of the absorption near the edge is uncertain. Where that absorption is strong, the index is uncertain too, even at long wavelengths. In a magnet one shift for all transitions is crude, and those within an ion's own shell, which colour many such crystals, are missing.", "HSE06 can hold up moments and open a false gap in a compound of a 4d or 5d metal that is really a metal, as many ruthenates and molybdates are.", "The remaining notes are on the crystal's structure and ground state.", "The magnetic order is undecided, since the lowest states are too close to rank with confidence.", "Without a U, the gap in r²SCAN of a compound with moments on an open d shell can be several times too narrow."]}, "run_times": {"this_property": ["HSE06 single point with band energies, 2 runs (19 atoms, 36 k-points, spin-polarised): 50 s (bands at 1 k-point) and 2.3 min (bands at 4 k-points) on 16 vCPUs.", "r²SCAN single point with independent-particle optics (19 atoms, 196 k-points, 170 bands, k·p interpolation between the k-points, spin-polarised): 82 s on 16 vCPUs (Intel Xeon).", "r²SCAN single point with independent-particle optics (19 atoms, 196 k-points, 1 k-point for the optics, 58 empty bands, spin-polarised): 4.5 min on 16 vCPUs (Intel Xeon).", "Together these used 2.4 vCPU-hours."]}}